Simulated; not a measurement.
{"formula": "ScMg2Ru", "space_group": "Immm", "property": "relaxed structure and formation energy", "method": {"name": "r²SCAN", "program": "dft", "known_error": "On alloys and other crystals with few anions or none in our tests, it missed measured formation enthalpies by 0.05 eV per atom and volumes by 1.5% on average. Its competing phases and elements may have used any of our builds. Put on one zero, their energies agreed within 0.13 meV per atom in nine of ten, but about one magnetic run in fifty ended in another state."}, "notes": ["A learned potential took the relaxation's first steps, and DFT finished it. No distortion of lower symmetry was looked for, except any that an order of spins or orbitals brings, so the crystal may be unstable against one.", "The hull is built from a list of measured and predicted phases of these elements, in the same method. Most of those were relaxed by a learned potential and then loosely by DFT, which in a few left the potential's cell as it was.", "In our tests the cohesive energies of 22 transition metals missed by 0.4 eV per atom on average, and a compound carries its elements' errors in proportion.", "The states at the Fermi level are averaged over about 0.1 eV.", "The formation energy is relative to hcp Sc (ferromagnetic in r²SCAN, unlike the real metal; the moments lower that metal by about 40 meV per Sc atom), hcp Mg and hcp Ru.", "Our list of phases has no other structure of this formula, so none was compared."], "structure": {"cell": {"a": 3.352, "b": 4.474, "c": 9.795}, "sites": [["Sc", "2a", 0, 0, 0], ["Mg", "4j", 0.5, 0, 0.2796], ["Ru", "2c", 0.5, 0.5, 0]], "relaxed_in": "r²SCAN", "before_relaxation": {"source": "a calculated one from the Alexandria database", "space_group": "Immm", "cell": {"a": 3.372, "b": 4.491, "c": 9.813}, "sites": [["Sc", "2a", 0, 0, 0], ["Mg", "4j", 0.5, 0, 0.2787], ["Ru", "2c", 0.5, 0.5, 0]]}}, "values": {"formation_energy_eV_per_atom": -0.201, "energy_above_hull_meV_per_atom": 79, "cohesive_energy_eV_per_atom": 3.64, "band_gap_eV": 0.0, "states_at_fermi_level_per_eV_per_atom": 0.38, "unenhanced_sommerfeld_coefficient_mJ_per_K2_per_mol_of_atoms": 0.89, "density_g_per_cm3": 4.4, "volume_Å3_per_atom": 18.36, "magnetic_order": "none", "dimensions_of_bonding": 3, "is_polar": false, "nearest_neighbours_Å": {"Mg–Ru": 2.73, "Sc–Ru": 2.8}, "neighbours": {"Sc": "4 Ru at 2.80 Å, 8 Mg (4 at 3.11 and 4 at 3.21 Å) and 2 Sc at 3.35 Å", "Mg": "2 Ru at 2.73 Å, 4 Mg at 2.85 Å and 4 Sc (2 at 3.11 and 2 at 3.21 Å)", "Ru": "4 Mg at 2.73 Å and 4 Sc at 2.80 Å"}, "shortest_distances_of_other_pairs_Å": {"Ru–Ru": 3.35}, "lowest_mixture_of_other_formulas": [{"formula": "ScRu", "space_group": "Pm-3m", "share_of_atoms": 0.5, "formation_energy_eV_per_atom": -0.559, "structure_is_from": "the Materials Project"}, {"formula": "Mg", "share_of_atoms": 0.5}], "energy_above_that_mixture_meV_per_atom": 79}, "notes_on_the_results": {"notes": ["No lower state came from starting with parallel or opposed spins."]}, "run_times": {"relaxation_and_ground_state": ["The learned potential PET-MAD, first guess at the structure, which DFT may not use (4 atoms): 13 s on 4 vCPUs (Intel Xeon).", "r²SCAN single point, 8 runs: from 6 s (4 atoms, 480 k-points, light settings) to 26 s (8 atoms, 240 k-points, spin-polarised, light settings) on 4 vCPUs (Intel Xeon), summing to 1.8 min.", "r²SCAN single point, 2 runs (8 atoms, 288 k-points, spin-polarised, light settings): 5 to 6 s each on 16 vCPUs.", "r²SCAN relaxation (4 atoms, 540 k-points, 5 steps): 16 s on 4 vCPUs (Intel Xeon).", "r²SCAN relaxation (4 atoms, 3,000 k-points, 7 steps): 21 s on 16 vCPUs (Intel Xeon).", "r²SCAN single point with band energies (4 atoms, 576 k-points, bands at 478 k-points): 13 s on 4 vCPUs (Intel Xeon).", "Together these used 18 vCPU-minutes."]}}